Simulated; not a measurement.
{"material": "amorphous SiO₂/largely crystalline HfO₂ with an oxide layer of 50% Al and 50% Zr", "family": "dipole layers between amorphous silica and largely crystalline hafnia", "design": {"dopant": "Al", "codopant": "Zr", "share": 50}, "added_cations_1e14_per_cm2": {"Al": 3.63, "Zr": 3.63}, "method": "Learned potentials made this structure. NEP89 quenched the two films, and PET-MAD relaxed them, and then, with every mass set to 25 u, melted the middle of the stack at 5000 K, held it at 3200 K for 4.5 ps, cooled it to 1400 K in 9 ps and then to 100 K, and relaxed it. r²SCAN at 500 eV (PAW, Γ point, dipole correction) then relaxed it for up to 12 steps, towards 0.12 eV/Å. Atoms tagged 0 stayed where the potentials put them, and those tagged 2 moved as one body. The undoped stacks' and crystalline oxides' values were calculated beforehand in the DFT code, with the same PAW files. A threshold shift is the vacuum step of a blank, which is the same stack with a layer of HfO₂, less this stack's.", "check_against_measurements": "This method missed its check: for six elements, differences between mean shifts were 0.32 V off, where 0.25 was allowed and predicting no change gives 0.44. That supports a large change's direction, and not its size. The other quantities are unchecked. Measured with Al alone, in other stacks: +40 mV for each 10¹⁴/cm² (Suarez-Segovia et al., IEEE Electron Device Letters), and +0.12 V for 0.56 nm of its oxide (Zheng et al., IEEE Transactions on Electron Devices, 2022). No measured shift was compared for Zr.", "limits": "There is no silicon channel, gate metal or fixed charge, and the layer was put at the interface by hand. The potentials have no explicit long-range electrostatics. PET-MAD's energies favour large dipoles more than r²SCAN's do, so it probably exaggerates differences between layers. The slab's free faces can set its gap. The melt's height is fixed by an assumed volume for each oxide, which the added thickness mostly repeats.", "note": "This is one small glass. Its step scatters from glass to glass by 0.6 to 1.2 V, depending on the layer, so only the mean of many is a prediction. A state's shares are as the DFT code divides it among the atoms, and another division would give other shares.", "zero_of_the_shifts": "The blank only adds HfO₂ to HfO₂, which should shift nothing, yet its vacuum step lies 0.26 ± 0.05 V from that of the stack with no layer, for an unknown cause. So the zero of these shifts is unsure by about that much, and those from the blank were mostly more negative than the measured ones.", "threshold_shift_of_all_cells_V": {"mean": 0.092, "standard_error": 0.076, "cells": 128, "mean_from_the_stack_with_no_layer": 0.357}, "r2SCAN": {"vacuum_step_hafnia_less_silica_eV": 2.208, "slab_gap_eV": 3.235, "highest_filled_state_shares": {"Si": 0.0, "O": 0.92, "Hf": 0.07, "Zr": 0.01, "Al": 0.0}, "lowest_empty_state_shares": {"Si": 0.3, "O": 0.69, "Hf": 0.0, "Zr": 0.0, "Al": 0.0}, "threshold_shift_V": -2.605, "largest_force_left_eV_per_angstrom": 0.092, "dopants": {"Al": {"effective_coordination_number": 4.32, "oxygen_bond_angstrom": 1.807, "share_of_its_oxygens_on_Si": 0.21, "share_of_its_oxygens_on_Hf": 0.57}, "Zr": {"effective_coordination_number": 5.59, "oxygen_bond_angstrom": 2.098, "share_of_its_oxygens_on_Si": 0.5, "share_of_its_oxygens_on_Hf": 0.54}}, "Si_O_Si_bridges": 41, "oxygens_on_one_Si": 13, "O_O_bonds": 0}, "structure_from_the_learned_potentials": {"cell_angstrom": [10.5, 10.5, 30.0], "elements": "Si O O Si Si Si Si O O Si Si O Si O O O O O O Si O O Si O O O O Si O Si O Si O O O O O O Si O O O Si O Si O Si Si O Si O Si Si O O Si O O O O O O O Si O Si O O O O O O O O O O Hf O O O O O O Hf Hf O Hf Hf Hf Hf O Hf O O Hf Hf Hf O O O O O O Hf Hf O O O O O O O Hf O O Hf O O O O O Hf O Hf O O O O O O O Hf O Hf O Hf Hf O O O Hf O Hf Hf Zr Zr O O O Al O Zr Al O Zr O O O O O O O O Al Al O", "tags": "1110011111001010100011011001101010001010101110000111001010011011011101011112112112111111121112112111212211211121221112212111221212211211211122111111111111111111111111", "positions_angstrom": [[8.493, 9.726, 13.814], [3.678, 5.166, 12.368], [2.42, 10.327, 11.266], [3.596, 3.694, 6.684], [5.059, 10.08, 8.504], [7.405, 4.627, 12.103], [2.697, 6.371, 11.913], [8.686, 10.04, 12.211], [8.754, 8.128, 14.222], [3.134, 9.265, 12.244], [6.963, 6.134, 8.271], [6.933, 4.547, 8.562], [9.682, 9.379, 11.096], [4.485, 0.013, 5.293], [1.885, 3.702, 16.807], [4.47, 0.942, 7.807], [9.791, 2.555, 13.577], [0.477, 1.61, 7.951], [4.698, 9.013, 7.356], [1.615, 8.083, 7.142], [5.19, 5.806, 14.371], [10.18, 5.757, 9.413], [4.222, 6.594, 6.636], [0.163, 4.306, 11.598], [7.874, 3.655, 10.865], [10.227, 4.294, 7.293], [6.672, 10.283, 8.67], [5.697, 9.961, 11.378], [1.228, 2.047, 11.893], [5.058, 1.201, 6.29], [8.355, 4.744, 13.355], [3.952, 9.093, 5.892], [10.006, 10.361, 9.807], [4.401, 7.62, 5.356], [2.312, 8.982, 5.933], [0.42, 6.954, 7.07], [3.382, 7.802, 11.612], [8.428, 6.353, 7.568], [4.283, 2.494, 9.142], [5.656, 6.439, 7.379], [0.404, 8.782, 11.964], [4.059, 3.789, 8.231], [2.611, 1.42, 11.428], [3.059, 1.896, 9.896], [7.197, 3.243, 9.478], [4.502, 2.638, 5.84], [7.608, 0.792, 7.771], [0.862, 3.185, 7.768], [8.03, 2.126, 8.643], [7.417, 7.505, 10.797], [2.453, 9.272, 13.69], [0.785, 4.894, 10.233], [9.959, 5.845, 7.809], [2.048, 3.235, 6.667], [8.898, 8.054, 10.536], [10.395, 0.1, 8.204], [6.73, 7.244, 9.376], [1.39, 3.783, 9.194], [3.802, 5.15, 6.035], [4.69, 9.897, 10.034], [6.361, 0.852, 11.735], [8.996, 0.065, 7.342], [1.457, 3.92, 13.912], [4.742, 4.587, 13.454], [0.916, 9.347, 7.943], [0.515, 3.205, 12.785], [5.73, 2.536, 9.747], [6.528, 8.618, 11.505], [6.688, 1.162, 6.455], [2.011, 5.888, 10.548], [2.917, 7.122, 7.551], [7.215, 6.119, 11.561], [3.886, 0.822, 20.647], [0.137, 6.513, 15.116], [8.934, 10.14, 20.105], [6.773, 0.287, 24.707], [8.626, 3.698, 18.059], [6.859, 2.234, 14.712], [8.703, 6.064, 23.067], [1.756, 3.09, 19.864], [7.086, 10.272, 14.378], [9.967, 4.023, 22.325], [8.585, 0.098, 16.704], [7.055, 10.354, 19.929], [1.408, 4.629, 18.516], [6.941, 4.609, 19.01], [9.948, 7.107, 18.981], [5.447, 3.246, 18.462], [0.138, 2.356, 21.189], [5.3, 5.864, 23.576], [9.128, 7.44, 20.888], [5.561, 2.288, 21.671], [4.558, 0.653, 15.223], [3.613, 9.455, 23.535], [6.39, 6.585, 19.603], [10.374, 5.94, 21.895], [7.639, 7.642, 22.36], [4.534, 3.414, 20.229], [1.391, 8.926, 15.781], [3.259, 9.436, 18.66], [6.685, 4.865, 24.55], [4.281, 3.33, 14.391], [0.405, 7.564, 22.831], [5.533, 9.906, 23.516], [2.758, 7.56, 19.53], [6.639, 8.426, 20.534], [7.447, 2.73, 22.617], [6.295, 6.134, 21.631], [6.442, 1.806, 19.829], [3.622, 7.764, 21.246], [2.025, 2.527, 22.451], [0.138, 5.482, 19.993], [2.777, 0.598, 22.279], [6.098, 7.934, 23.687], [6.987, 2.418, 17.321], [4.668, 6.413, 16.172], [4.796, 7.302, 18.457], [6.418, 0.319, 21.899], [4.659, 4.15, 22.553], [2.61, 6.283, 15.694], [3.546, 6.595, 24.078], [2.949, 4.133, 21.394], [0.934, 0.652, 17.887], [8.337, 6.913, 16.152], [8.581, 9.321, 22.978], [9.925, 0.855, 22.422], [6.463, 7.374, 16.207], [8.937, 2.451, 24.656], [9.998, 5.145, 17.761], [1.873, 5.69, 22.044], [4.493, 1.341, 23.103], [6.803, 0.646, 16.311], [2.928, 5.463, 19.647], [8.215, 0.979, 23.537], [0.903, 8.275, 20.046], [10.262, 9.4, 21.593], [8.339, 4.106, 23.752], [9.512, 2.811, 19.562], [1.509, 6.746, 18.043], [6.084, 10.06, 17.964], [2.496, 7.722, 22.834], [1.491, 9.654, 22.583], [10.439, 0.768, 16.242], [3.168, 2.53, 15.936], [5.41, 1.408, 13.491], [0.452, 8.357, 13.938], [2.01, 0.976, 15.45], [5.971, 3.946, 12.567], [9.904, 7.881, 17.093], [1.084, 7.334, 16.469], [7.948, 6.987, 18.422], [8.444, 3.402, 14.843], [2.979, 9.859, 15.334], [9.96, 10.249, 14.408], [2.503, 0.866, 19.074], [3.795, 1.86, 12.374], [4.055, 8.637, 16.161], [8.044, 4.927, 16.127], [9.592, 2.615, 16.418], [4.626, 9.838, 12.62], [1.629, 6.612, 13.11], [1.213, 0.626, 20.625], [4.74, 4.627, 17.119], [1.516, 5.53, 14.535], [4.716, 8.981, 17.742], [3.898, 1.933, 17.737]]}, "structure_after_r2SCAN": {"cell_angstrom": [10.5, 10.5, 30.0], "elements": "Si O O Si Si Si Si O O Si Si O Si O O O O O O Si O O Si O O O O Si O Si O Si O O O O O O Si O O O Si O Si O Si Si O Si O Si Si O O Si O O O O O O O Si O Si O O O O O O O O O O Hf O O O O O O Hf Hf O Hf Hf Hf Hf O Hf O O Hf Hf Hf O O O O O O Hf Hf O O O O O O O Hf O O Hf O O O O O Hf O Hf O O O O O O O Hf O Hf O Hf Hf O O O Hf O Hf Hf Zr Zr O O O Al O Zr Al O Zr O O O O O O O O Al Al O", "tags": "1110011111001010100011011001101010001010101110000111001010011011011101011112112112111111121112112111212211211121221112212111221212211211211122111111111111111111111111", "positions_angstrom": [[8.556, 9.826, 13.834], [3.716, 5.22, 12.37], [2.477, 10.393, 11.328], [3.596, 3.694, 6.684], [5.059, 10.08, 8.504], [7.476, 4.68, 12.124], [2.715, 6.416, 11.937], [8.729, 10.102, 12.214], [8.821, 8.238, 14.255], [3.176, 9.31, 12.294], [6.963, 6.134, 8.271], [6.933, 4.547, 8.562], [9.729, 9.434, 11.115], [4.485, 0.013, 5.293], [1.964, 3.79, 16.876], [4.47, 0.942, 7.807], [9.858, 2.598, 13.614], [0.477, 1.61, 7.951], [4.698, 9.013, 7.356], [1.615, 8.083, 7.142], [5.172, 5.899, 14.403], [10.207, 5.765, 9.406], [4.222, 6.594, 6.636], [0.197, 4.338, 11.608], [7.893, 3.688, 10.867], [10.227, 4.294, 7.293], [6.672, 10.283, 8.67], [5.729, 9.997, 11.389], [1.337, 2.14, 11.965], [5.058, 1.201, 6.29], [8.435, 4.758, 13.368], [3.952, 9.093, 5.892], [10.044, 10.41, 9.809], [4.401, 7.62, 5.356], [2.312, 8.982, 5.933], [0.42, 6.954, 7.07], [3.384, 7.856, 11.623], [8.428, 6.353, 7.568], [4.293, 2.518, 9.17], [5.656, 6.439, 7.379], [0.442, 8.827, 11.978], [4.059, 3.789, 8.231], [2.693, 1.482, 11.483], [3.072, 1.915, 9.909], [7.214, 3.252, 9.493], [4.502, 2.638, 5.84], [7.608, 0.792, 7.771], [0.862, 3.185, 7.768], [8.03, 2.126, 8.643], [7.474, 7.554, 10.786], [2.507, 9.34, 13.741], [0.816, 4.913, 10.244], [9.959, 5.845, 7.809], [2.048, 3.235, 6.667], [8.929, 8.147, 10.482], [10.395, 0.1, 8.204], [6.75, 7.233, 9.385], [1.39, 3.783, 9.194], [3.802, 5.15, 6.035], [4.706, 9.919, 10.039], [6.405, 0.882, 11.728], [8.996, 0.065, 7.342], [1.484, 4.031, 13.954], [4.78, 4.665, 13.482], [0.916, 9.347, 7.943], [0.569, 3.277, 12.835], [5.746, 2.542, 9.738], [6.558, 8.65, 11.479], [6.688, 1.162, 6.455], [2.04, 5.911, 10.559], [2.917, 7.122, 7.551], [7.368, 6.179, 11.572], [3.942, 0.912, 20.71], [0.184, 6.625, 15.165], [8.969, 10.235, 20.185], [6.824, 0.381, 24.774], [8.699, 3.772, 18.125], [6.92, 2.317, 14.751], [8.754, 6.157, 23.133], [1.827, 3.184, 19.927], [7.145, 10.382, 14.378], [10.018, 4.117, 22.392], [8.652, 0.148, 16.699], [7.1, 10.447, 20.008], [1.454, 4.73, 18.596], [7.013, 4.698, 19.037], [10.016, 7.229, 19.06], [5.524, 3.322, 18.537], [0.205, 2.451, 21.288], [5.352, 5.957, 23.643], [9.174, 7.532, 20.956], [5.613, 2.393, 21.749], [4.617, 0.72, 15.222], [3.664, 9.548, 23.601], [6.444, 6.679, 19.669], [10.427, 6.033, 21.967], [7.69, 7.735, 22.427], [4.587, 3.516, 20.28], [1.421, 9.034, 15.82], [3.325, 9.546, 18.742], [6.736, 4.958, 24.617], [4.339, 3.393, 14.403], [0.456, 7.658, 22.897], [5.584, 10.0, 23.583], [2.814, 7.667, 19.587], [6.687, 8.51, 20.576], [7.498, 2.824, 22.684], [6.357, 6.214, 21.678], [6.505, 1.911, 19.894], [3.674, 7.848, 21.304], [2.076, 2.62, 22.518], [0.202, 5.6, 20.05], [2.828, 0.692, 22.346], [6.15, 8.028, 23.753], [7.065, 2.481, 17.368], [4.719, 6.5, 16.232], [4.86, 7.394, 18.504], [6.469, 0.413, 21.966], [4.71, 4.244, 22.62], [2.648, 6.402, 15.746], [3.598, 6.689, 24.145], [3.01, 4.236, 21.464], [0.993, 0.713, 17.953], [8.397, 6.965, 16.293], [8.633, 9.414, 23.044], [9.977, 0.949, 22.488], [6.524, 7.425, 16.239], [8.989, 2.544, 24.723], [10.04, 5.242, 17.808], [1.925, 5.783, 22.111], [4.544, 1.435, 23.17], [6.874, 0.72, 16.375], [2.977, 5.563, 19.713], [8.266, 1.073, 23.604], [0.968, 8.375, 20.126], [10.314, 9.486, 21.686], [8.39, 4.2, 23.818], [9.613, 2.934, 19.619], [1.567, 6.845, 18.102], [6.15, 10.147, 18.015], [2.548, 7.816, 22.901], [1.543, 9.747, 22.649], [10.519, 0.823, 16.308], [3.253, 2.639, 16.009], [5.506, 1.454, 13.537], [0.484, 8.445, 13.989], [2.091, 1.074, 15.523], [6.018, 4.068, 12.574], [9.977, 7.987, 17.163], [1.136, 7.439, 16.533], [8.011, 7.078, 18.467], [8.521, 3.46, 14.906], [3.03, 9.952, 15.388], [10.031, 10.354, 14.405], [2.562, 0.992, 19.157], [3.927, 1.936, 12.348], [4.102, 8.755, 16.234], [8.116, 4.987, 16.158], [9.675, 2.671, 16.475], [4.682, 9.854, 12.64], [1.662, 6.671, 13.138], [1.28, 0.736, 20.694], [4.809, 4.704, 17.15], [1.558, 5.633, 14.597], [4.764, 9.085, 17.816], [3.986, 2.014, 17.783]]}, "run_times": ["melt and quench of 2 cells with the learned potential PET-MAD, 64 runs (166 atoms): 2,160 to 4,729 s each on 4 vCPUs (Intel Xeon).", "r²SCAN relaxation, 128 runs (166 atoms): 83 to 837 s each on 16 vCPUs (AMD EPYC, Intel Xeon).", "HSE06 single point, 4 runs (166 atoms): 379 to 714 s each on 16 vCPUs (AMD EPYC, Intel Xeon)."]}